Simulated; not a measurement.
{"property": "hyperfine couplings of a paramagnetic defect, as ESR and ENDOR would see them", "host": "rutile SnO₂", "formula": "SnO2", "defect": "Cd on a site of Sn", "symbol": "Cd_Sn", "charge": -1, "spin_S": "1/2", "method": "Every coupling is calculated by DFT, and not measured, in the plane-wave PAW program VASP 6.6.1 (a patched build), with the tensors as in Szász, Hornos, Marsman and Gali (Phys. Rev. B 88, 075202). Each is under its method's name: the screened hybrid HSE06; DD-PBE0, an unscreened hybrid with a share of 1/ε∞ = 0.243 of exact exchange (with ε∞ from r²SCAN in our DFT code); the meta-GGA r²SCAN; or the GGA PBEsol. With less exact exchange a trapped carrier tends to spread further. The cell has 120 sites, on r²SCAN's lattice from our DFT code, with the Γ point alone, a cutoff of 400 eV and the PAW files Cd_GW, O and Sn_d_GW. The starting structure and the spin came from an earlier search over sites, shapes and spins, in r²SCAN and HSE06 in our DFT code. HSE06 relaxed it at that spin, aiming at forces under 0.05 eV/Å. Each method was then made self-consistent at that one structure and spin, from HSE06's orbitals. The contact term includes VASP's perturbative term for the core's polarisation at O, which VASP finds with a GGA's potential in every method. It leaves out the frozen core's polarisation at Cd and Sn. The calculation is scalar-relativistic, with no spin–orbit coupling, and so has no g shift and no orbital term. It has no vibrations either. Nuclear spins, moments and abundances are from EasySpin's table, after Stone (IAEA INDC(NDS)-0658 and 0650).", "lab_check": "For nuclei other than transition-metal guests' own, the method passed its check against 73 measured couplings of 45 centres: HSE06's median error in a coupling's size was 7%, with 65 within 30%. DD-PBE0's was 7%, r²SCAN's 10% and PBEsol's 19%. HSE06's median error in 16 measured quadrupole couplings' sizes was 8%, and 58 of 71 centres had the point group of their source's model. Signs weren't checked, and many of the measured values were read from abstracts or from others' tables. Another 8 measured centres have no finished calculation.", "known_error": "In tests in HSE06 on a few centres, the largest coupling of the atom with the most spin changed by up to 7% in a cell twice as large (5 centres, in SiC, AlN, Si₃N₄ and HfO₂), by up to 3% with a higher cutoff and finer grids (9 centres), and by under 1% when relaxed further (10). In the first two of those tests, weaker couplings changed by up to 11% and 6%. All of those were at the Γ point. For five more centres in smaller cells of InGaZnO₄, In₂O₃ and ZnO, three of them at a mean-value point, the higher cutoff and finer grids changed none by over 4%. In narrower gaps the spin reaches further, and the errors are larger: for Se⁺ in Si, in PBEsol, 512 sites on a mesh changed the nearest Si's coupling by about 20%, and a weaker one by over a factor of two. Each PAW file was tested on a few small radicals or free ions, against all-electron X2C in PySCF in the same functional, with the coupling's operator by our own code. Each isotope below has VASP's error in a for the worst test with s-like spin, and for the worst with pure p or d spin, whose a comes from polarisation alone, where there was such a test. Those errors are percentages of the all-electron HSE06 value, and a positive one lies on the side away from zero. With p or d spin, much of r²SCAN's and PBEsol's difference from HSE06 in a is this error in the core's treatment, so b and the atoms' spins compare the functionals more fairly. The field gradients weren't tested in that way. Quadrupole couplings of B, Zn, Ga, Ge and In may be somewhat off. Searching 47 defects again, with three times the random moves, found a state that was over 0.1 eV lower at 5 of their 154 stable charges (3%), all in oxides.", "definitions": "Couplings are for H = S·A·I, with the state's whole spin S, and include the sign of the isotope's magnetic moment. The isotropic part a is the contact term. The axial part b is half of the dipolar principal value of largest size, so an axial tensor has a + 2b along its axis and a − b across it. At g = 2, 28.0 MHz splits a line by 1 mT. Vzz is the electric field gradient's principal value of largest size, and η is |Vxx − Vyy|/|Vzz|. In the methods other than HSE06, b and Vzz are from the principal values whose axes lie nearest to HSE06's. An atom's spin is the net spin, in electrons, of all the space that is nearer to it than to any other atom, so a vacancy's is shared among its neighbours. The parts by angular momentum are those within its PAW sphere, which misses much of a diffuse orbital and can take in some of a neighbour's. Places are in Å from the defect's middle. They and the axes are in the Cartesian frame of the primitive cell below. A small v is a vacancy.", "notes": ["The a of Cd is rough here, as it leaves out the core's polarisation. VASP's term for that is 16% of it in HSE06, 17% of it in DD-PBE0, 21% of it in r²SCAN and 32% of it in PBEsol."], "structure_in_HSE06": {"in_words": "One Cd lies on a 6-fold site of Sn, with 6 O at 2.15 to 2.23 Å.", "atoms_as_element_x_y_z_spin": ["Cd 0.00 0.00 0.00 0.14", "O -0.94 0.94 1.69 0.26", "O 0.94 -0.94 -1.69 0.26", "O 1.53 1.52 0.00 0.09", "O -1.52 -1.52 0.00 0.09", "O -0.98 0.98 -1.74 0.03", "O 0.98 -0.98 1.74 0.03"]}, "spin_on_all_atoms_by_element": {"HSE06": {"Cd": 0.14, "O": 0.87, "Sn": -0.01}, "DD-PBE0": {"Cd": 0.14, "O": 0.87, "Sn": -0.01}, "r²SCAN": {"Cd": 0.14, "O": 0.87, "Sn": -0.01}, "PBEsol": {"Cd": 0.14, "O": 0.86, "Sn": 0.0}}, "isotopes": {"¹¹¹Cd": {"I": "1/2", "γ/2π_MHz/T": -9.069, "natural_abundance_percent": 12.8, "tests_on_radicals": {"with s-like spin": {"all_electron_a_in_HSE06_MHz": -3658, "VASP's_error_percent": {"HSE06": -2, "r²SCAN": -4, "PBEsol": 2}}, "VASP's_error_in_b_in_HSE06_percent": 3}}, "¹¹⁹Sn": {"I": "1/2", "γ/2π_MHz/T": -15.966, "natural_abundance_percent": 8.59, "tests_on_radicals": {"with s-like spin": {"all_electron_a_in_HSE06_MHz": -4108, "VASP's_error_percent": {"HSE06": -2, "r²SCAN": -3, "PBEsol": 4}}, "with pure p spin": {"all_electron_a_in_HSE06_MHz": -1134, "VASP's_error_percent": {"HSE06": -9, "r²SCAN": -22, "PBEsol": 8}}, "VASP's_error_in_b_in_HSE06_percent": 0}}, "¹⁷O": {"I": "5/2", "γ/2π_MHz/T": -5.774, "Q_barn": -0.0256, "natural_abundance_percent": 0.038, "tests_on_radicals": {"with s-like spin": {"all_electron_a_in_HSE06_MHz": -275, "VASP's_error_percent": {"HSE06": 3, "r²SCAN": 15, "PBEsol": 6}}, "with pure p spin": {"all_electron_a_in_HSE06_MHz": -58.8, "VASP's_error_percent": {"HSE06": 5, "r²SCAN": 69, "PBEsol": 19}}, "VASP's_error_in_b_in_HSE06_percent": 2}}}, "about_the_shells": "No symmetry was imposed on the runs. The approximate point group has those of the crystal's operations that keep the nearby atoms within 0.07 Å (0.2 Å in a flexible network, if its bonds match), and the main spins and their couplings within 15%, in HSE06 or on a mesh if one was run. Spins and tensors are averaged over it, since the supercell and its k-point often have less symmetry than the defect. Where they split like nuclei by more than that, the group found is too low. A shell is the nuclei of one element that lie about as far from the defect's middle and whose principal values match within about 5% of the largest, by symmetry or by chance. Its values are their mean, and its place, neighbours and axis are those of one of them. Only the defect's own atoms, those with the most spin and the most strongly coupled are given, and none that lies nearly as close to the defect's image in the next cell. The values are for one frozen structure, whose spin can be gathered on fewer atoms than ESR finds. A real centre that hops or tunnels between like distortions shows their average, and one on another of the host's sites may differ.", "approximate_point_group": "C2h", "shells": [{"nucleus": "¹¹¹Cd", "count": 1, "role": "the defect's own", "place_Å": "0.00 0.00 0.00", "from_the_nearest_atom_with_the_most_spin_Å": 2.15, "neighbours": "6 O at 2.15 to 2.23 Å", "spin_on_each_atom": {"HSE06": 0.144, "DD-PBE0": 0.145, "r²SCAN": 0.144, "PBEsol": 0.141}, "spin_in_its_sphere_in_HSE06": {"s": -0.018, "p": -0.019, "d": 0.172}, "isotropic_a_MHz": {"HSE06": 437, "DD-PBE0": 431, "r²SCAN": 315, "PBEsol": 198}, "axial_b_MHz": {"HSE06": -65.6, "DD-PBE0": -66.0, "r²SCAN": -64.9, "PBEsol": -64.2}, "principal_values_in_HSE06_MHz": [550, 455, 306], "axis_of_b_in_HSE06": "-0.47 0.47 0.74"}, {"nucleus": "¹¹⁹Sn", "count": 2, "place_Å": "0.03 -0.03 3.21", "from_the_nearest_atom_with_the_most_spin_Å": 2.04, "neighbours": "6 O at 1.99 to 2.08 Å", "spin_on_each_atom": {"HSE06": -0.003, "DD-PBE0": -0.003, "r²SCAN": -0.002, "PBEsol": -0.001}, "spin_in_its_sphere_in_HSE06": {"s": -0.004, "p": -0.002, "d": 0.001}, "isotropic_a_MHz": {"HSE06": 163, "DD-PBE0": 162, "r²SCAN": 151, "PBEsol": 115}, "axial_b_MHz": {"HSE06": 1.04, "DD-PBE0": 1.0, "r²SCAN": 0.96, "PBEsol": 0.94}, "principal_values_in_HSE06_MHz": [165, 163, 162], "axis_of_b_in_HSE06": "0.37 -0.37 0.85"}, {"nucleus": "¹¹⁹Sn", "count": 2, "place_Å": "-2.38 2.38 1.59", "from_the_nearest_atom_with_the_most_spin_Å": 2.04, "neighbours": "6 O at 2.04 to 2.07 Å", "spin_on_each_atom": {"HSE06": -0.002, "DD-PBE0": -0.001, "r²SCAN": -0.001, "PBEsol": 0.0}, "spin_in_its_sphere_in_HSE06": {"s": -0.003, "p": -0.002, "d": 0.004, "f": 0.001}, "isotropic_a_MHz": {"HSE06": 149, "DD-PBE0": 147, "r²SCAN": 131, "PBEsol": 82.9}, "axial_b_MHz": {"HSE06": -2.28, "DD-PBE0": -2.34, "r²SCAN": -2.05, "PBEsol": -2.89}, "principal_values_in_HSE06_MHz": [152, 151, 144], "axis_of_b_in_HSE06": "-0.71 0.71 -0.02"}, {"nucleus": "¹⁷O", "count": 2, "role": "the one with the most spin in HSE06", "place_Å": "-0.94 0.94 1.69", "neighbours": "2 Sn at 2.04 Å and 1 Cd at 2.15 Å", "spin_on_each_atom": {"HSE06": 0.263, "DD-PBE0": 0.263, "r²SCAN": 0.241, "PBEsol": 0.225}, "spin_in_its_sphere_in_HSE06": {"s": 0.007, "p": 0.228}, "isotropic_a_MHz": {"HSE06": -45.5, "DD-PBE0": -45.1, "r²SCAN": -53.9, "PBEsol": -30.6}, "core's_part_of_a_in_HSE06_MHz": 36.4, "axial_b_MHz": {"HSE06": -42.6, "DD-PBE0": -42.6, "r²SCAN": -38.7, "PBEsol": -34.8}, "principal_values_in_HSE06_MHz": [-131, -3.53, -2.33], "axis_of_b_in_HSE06": "-0.37 0.37 0.85", "quadrupole_coupling_eQVzz/h_MHz": {"HSE06": 8.43, "DD-PBE0": 8.42, "r²SCAN": 7.94, "PBEsol": 7.95}, "η_in_HSE06": 0.37}, {"nucleus": "¹¹⁹Sn", "count": 4, "place_Å": "2.38 2.39 -1.60", "from_the_nearest_atom_with_the_most_spin_Å": 3.63, "neighbours": "6 O at 2.01 to 2.08 Å", "spin_on_each_atom": {"HSE06": -0.001, "DD-PBE0": -0.001, "r²SCAN": 0.0, "PBEsol": 0.0}, "spin_in_its_sphere_in_HSE06": {"s": -0.002, "p": -0.001, "d": 0.002}, "isotropic_a_MHz": {"HSE06": 72.8, "DD-PBE0": 70.4, "r²SCAN": 58.9, "PBEsol": 26.8}, "axial_b_MHz": {"HSE06": -1.51, "DD-PBE0": -1.56, "r²SCAN": -1.48, "PBEsol": -1.7}, "principal_values_in_HSE06_MHz": [74.6, 74.0, 69.8], "axis_of_b_in_HSE06": "-0.45 -0.42 0.79"}, {"nucleus": "¹⁷O", "count": 2, "place_Å": "1.53 1.52 0.00", "from_the_nearest_atom_with_the_most_spin_Å": 3.05, "neighbours": "2 Sn at 2.01 Å and 1 Cd at 2.16 Å", "spin_on_each_atom": {"HSE06": 0.089, "DD-PBE0": 0.088, "r²SCAN": 0.083, "PBEsol": 0.072}, "spin_in_its_sphere_in_HSE06": {"s": 0.004, "p": 0.08}, "isotropic_a_MHz": {"HSE06": -23.8, "DD-PBE0": -23.4, "r²SCAN": -22.8, "PBEsol": -14.2}, "core's_part_of_a_in_HSE06_MHz": 12.7, "axial_b_MHz": {"HSE06": -15.1, "DD-PBE0": -15.0, "r²SCAN": -13.8, "PBEsol": -11.4}, "principal_values_in_HSE06_MHz": [-54.0, -9.11, -8.43], "axis_of_b_in_HSE06": "0.71 0.71 0.00", "quadrupole_coupling_eQVzz/h_MHz": {"HSE06": 6.89, "DD-PBE0": 6.87, "r²SCAN": 6.56, "PBEsol": 6.67}, "η_in_HSE06": 0.12}, {"nucleus": "¹¹⁹Sn", "count": 2, "place_Å": "2.38 -2.38 1.62", "from_the_nearest_atom_with_the_most_spin_Å": 3.89, "neighbours": "6 O at 1.98 to 2.08 Å", "spin_on_each_atom": {"HSE06": 0.0, "DD-PBE0": 0.0, "r²SCAN": 0.0, "PBEsol": 0.0}, "spin_in_its_sphere_in_HSE06": {"s": -0.001}, "isotropic_a_MHz": {"HSE06": 32.8, "DD-PBE0": 33.4, "r²SCAN": 32.1, "PBEsol": 20.5}, "axial_b_MHz": {"HSE06": -0.3, "DD-PBE0": -0.3, "r²SCAN": -0.43, "PBEsol": -0.8}, "principal_values_in_HSE06_MHz": [33.4, 32.9, 32.2]}, {"nucleus": "¹¹⁹Sn", "count": 4, "place_Å": "0.00 4.76 3.20", "from_the_nearest_atom_with_the_most_spin_Å": 4.21, "neighbours": "6 O at 2.06 to 2.07 Å", "spin_on_each_atom": {"HSE06": 0.0, "DD-PBE0": 0.0, "r²SCAN": 0.0, "PBEsol": 0.0}, "isotropic_a_MHz": {"HSE06": 17.5, "DD-PBE0": 17.5, "r²SCAN": 18.0, "PBEsol": 14.3}, "axial_b_MHz": {"HSE06": 0.22, "DD-PBE0": 0.21, "r²SCAN": 0.2, "PBEsol": 0.14}, "principal_values_in_HSE06_MHz": [17.9, 17.5, 17.1]}], "agreement_between_methods": {"about": "Each is against HSE06. The overlap is 1 − Σ|s − s′|/Σ(|s| + |s′|) over all atoms, and is 1 where their spins are the same. The counts and the mean are over the shells above that have a principal value of 5 MHz or more in HSE06, and the mean is of the changes' sizes, in the principal value whose axis lies nearest to that of HSE06's largest. DD-PBE0 has nearly HSE06's share of exact exchange in this host, so their agreement is little test.", "DD-PBE0": {"overlap_of_the_atoms'_spins": 1.0, "shells_with_the_same_sign_of_a": "8 of 8", "same_strongest_shell": true, "mean_change_in_the_largest_principal_value_percent": 1}, "r²SCAN": {"overlap_of_the_atoms'_spins": 0.95, "shells_with_the_same_sign_of_a": "8 of 8", "same_strongest_shell": true, "mean_change_in_the_largest_principal_value_percent": 9}, "PBEsol": {"overlap_of_the_atoms'_spins": 0.89, "shells_with_the_same_sign_of_a": "8 of 8", "same_strongest_shell": true, "mean_change_in_the_largest_principal_value_percent": 36}}, "host_crystal": {"space_group": "P4_2/mnm", "primitive_cell_Å": ["0.0000 0.0000 3.2007", "4.7596 0.0000 0.0000", "0.0000 4.7596 0.0000"], "supercell_matrix": [[-2, 2, -1], [2, -1, -2], [-2, -2, 1]], "nearest_image_Å": 12.4}, "run_times": ["a rough start in PBEsol or PBEsol+U, an HSE06 relaxation, and the couplings in HSE06 and then in the three other methods, in VASP (120 atoms): 8,045 s on 16 vCPUs (AMD EPYC)."]}